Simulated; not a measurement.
{"series": "Permittivity and gap: perovskite SrTiO₃ with n times 1 Na for Sr and 1 Ta for Ti, with its cations in a quasi-random order, stress-free", "what_changes": "the share", "about": "These values are gathered from the members' own records, and the series may have further members that aren't given here. A pair of members is compared in the methods that have both. The methods disagree on it if two put it in opposite orders, each by more than any stated margin, and it's otherwise too close to tell if one is within that margin. Signs are counted likewise. A percentage is null where the mean size is within the margin. Agreement between methods doesn't show that they're right.", "quantities": [{"quantity": "1000 over the mean static permittivity", "methods_and_checks": [{"for": ["n = 0"], "about": "DFT in VASP at 0 K, in small ordered cells, from structures that the learned potential PET-MAD proposed. Each functional has its own relaxations. A ferroelectric cell's permittivity is that of one frozen domain. So a dopant or strain that makes it more polar can lower it here, and yet raise it at room temperature, by bringing the Curie point nearer. No such permittivity has a check against measurements. Of the checks against measurements that bear on such cells, r²SCAN+rVV10 passed 2 and missed 2, as the members' records say. Undoped SrTiO₃ is slightly ferroelectric here in r²SCAN+rVV10 and PBEsol, but not in the LDA, so a change that undoes this can raise its permittivity. The real crystal isn't polar even when cold, because of its ions' quantum motion, which is left out here."}, {"for": ["n = 1 in 8 formula units, Sr₇NaTi₇TaO₂₄", "n = 2 in 8 formula units, Sr₆Na₂Ti₆Ta₂O₂₄", "n = 4 in 8 formula units, Sr₄Na₄Ti₄Ta₄O₂₄"], "about": "DFT in VASP at 0 K, in small ordered cells, from structures that the learned potential PET-MAD proposed. Each functional has its own relaxations. A ferroelectric cell's permittivity is that of one frozen domain. So a dopant or strain that makes it more polar can lower it here, and yet raise it at room temperature, by bringing the Curie point nearer. No such permittivity has a check against measurements. Of the checks against measurements that bear on such cells, r²SCAN+rVV10 passed 2 and missed 3, as the members' records say. It missed the check of changes with doping and alloying. A doped cell is one arrangement in one shape of cell, either of which can decide the sign of a change. Undoped SrTiO₃ is slightly ferroelectric here in r²SCAN+rVV10 and PBEsol, but not in the LDA, so a change that undoes this can raise its permittivity. The real crystal isn't polar even when cold, because of its ions' quantum motion, which is left out here."}], "members": [{"member": "n = 0", "note": "By formal charges, its ions' shifts give a polarisation in µC/cm² of 8.6 in r²SCAN+rVV10, 13.5 in PBEsol and 0 in the LDA. Its own record lists a doubt.", "r²SCAN+rVV10": 1.5, "PBEsol": 3.1, "LDA": 1.5}, {"member": "n = 1 in 8 formula units, Sr₇NaTi₇TaO₂₄", "note": "Its own record lists a doubt.", "r²SCAN+rVV10": 7.4, "PBEsol": 7.4, "LDA": 5.0}, {"member": "n = 2 in 8 formula units, Sr₆Na₂Ti₆Ta₂O₂₄", "note": "As the cell repeats, its added Na and Ta atoms form endless rows of sites under 4 Å apart. By formal charges, its ions' shifts give a polarisation in µC/cm² of 14.1 in r²SCAN+rVV10, 15.1 in PBEsol and 12.1 in the LDA. Its own record lists a doubt.", "r²SCAN+rVV10": 9.4, "PBEsol": 9.4, "LDA": 8.6}, {"member": "n = 4 in 8 formula units, Sr₄Na₄Ti₄Ta₄O₂₄", "note": "As the cell repeats, its added Na and Ta atoms form an endless network of sites under 4 Å apart. Its own record lists a doubt."}]}, {"quantity": "the permittivity between fields of ±1 MV/cm along the most polarisable axis", "methods_and_checks": [{"for": ["n = 0"], "about": "DFT in VASP at 0 K, in small ordered cells, from structures that the learned potential PET-MAD proposed. Each functional has its own relaxations. Of the checks against measurements that bear on such cells, r²SCAN+rVV10 passed none and missed 1, as the members' records say."}, {"for": ["n = 1 in 8 formula units, Sr₇NaTi₇TaO₂₄", "n = 2 in 8 formula units, Sr₆Na₂Ti₆Ta₂O₂₄", "n = 4 in 8 formula units, Sr₄Na₄Ti₄Ta₄O₂₄"], "about": "DFT in VASP at 0 K, in small ordered cells, from structures that the learned potential PET-MAD proposed. Each functional has its own relaxations. Of the checks against measurements that bear on such cells, r²SCAN+rVV10 passed none and missed 1, as the members' records say. A doped cell is one arrangement in one shape of cell, either of which can decide the sign of a change."}], "members": [{"member": "n = 0", "note": "The field switches it in r²SCAN+rVV10 and PBEsol. Its own record lists a doubt.", "r²SCAN+rVV10": 239.0, "PBEsol": 267.0, "LDA": 195.0}, {"member": "n = 1 in 8 formula units, Sr₇NaTi₇TaO₂₄", "note": "The field switches it in every functional. Its own record lists a doubt.", "r²SCAN+rVV10": 218.0, "PBEsol": 236.0, "LDA": 204.0}, {"member": "n = 2 in 8 formula units, Sr₆Na₂Ti₆Ta₂O₂₄", "note": "As the cell repeats, its added Na and Ta atoms form endless rows of sites under 4 Å apart. The field switches it in PBEsol. Its own record lists a doubt.", "r²SCAN+rVV10": 187.0, "PBEsol": 200.0, "LDA": 179.0}, {"member": "n = 4 in 8 formula units, Sr₄Na₄Ti₄Ta₄O₂₄", "note": "As the cell repeats, its added Na and Ta atoms form an endless network of sites under 4 Å apart. Its own record lists a doubt."}]}, {"quantity": "the gap, in eV", "methods_and_checks": [{"for": ["n = 0"], "about": "DFT in VASP at 0 K, in small ordered cells, from structures that the learned potential PET-MAD proposed. Each functional has its own relaxations, but for the hybrids and any G₀W₀, which are on the r²SCAN+rVV10 structures. Of the checks against measurements that bear on such cells, HSE06 passed 1 and missed none, as the members' records say."}, {"for": ["n = 1 in 8 formula units, Sr₇NaTi₇TaO₂₄", "n = 2 in 8 formula units, Sr₆Na₂Ti₆Ta₂O₂₄", "n = 4 in 8 formula units, Sr₄Na₄Ti₄Ta₄O₂₄"], "about": "DFT in VASP at 0 K, in small ordered cells, from structures that the learned potential PET-MAD proposed. Each functional has its own relaxations, but for the hybrids and any G₀W₀, which are on the r²SCAN+rVV10 structures. Of the checks against measurements that bear on such cells, HSE06 passed 1 and missed none, as the members' records say. A doped cell is one arrangement in one shape of cell, either of which can decide the sign of a change."}], "members": [{"member": "n = 0", "note": "Its own record lists a doubt.", "r²SCAN+rVV10": 2.38, "PBEsol": 2.12, "LDA": 1.98, "HSE06": 3.49, "dielectric-dependent hybrid": 3.42}, {"member": "n = 1 in 8 formula units, Sr₇NaTi₇TaO₂₄", "note": "Its own record lists a doubt.", "r²SCAN+rVV10": 2.45, "PBEsol": 2.07, "LDA": 1.99, "HSE06": 3.55, "dielectric-dependent hybrid": 3.55}, {"member": "n = 2 in 8 formula units, Sr₆Na₂Ti₆Ta₂O₂₄", "note": "As the cell repeats, its added Na and Ta atoms form endless rows of sites under 4 Å apart. Its own record lists a doubt.", "r²SCAN+rVV10": 2.54, "PBEsol": 2.16, "LDA": 2.1, "HSE06": 3.65, "dielectric-dependent hybrid": 3.7}, {"member": "n = 4 in 8 formula units, Sr₄Na₄Ti₄Ta₄O₂₄", "note": "As the cell repeats, its added Na and Ta atoms form an endless network of sites under 4 Å apart. Its own record lists a doubt.", "r²SCAN+rVV10": 2.62, "PBEsol": 2.18, "LDA": 2.17, "HSE06": 3.7, "dielectric-dependent hybrid": 3.84}], "agreement": {"margin": 0.02, "all methods": {"on_each_member's_sign": {"agree": 4, "disagree": 0}, "on_each_pair's_order": {"agree": 4, "disagree": 1, "too_close_to_tell": 1}}, "PBEsol against r²SCAN+rVV10": {"on_each_member's_sign": {"agree": 4, "disagree": 0}, "on_each_pair's_order": {"agree": 4, "disagree": 1, "too_close_to_tell": 1}, "mean_difference": -0.365, "mean_absolute_difference_as_percent_of_the_mean_size": 14.6, "mean_absolute_difference_in_changes_between_members_as_percent_of_their_mean_size": 66.7}, "LDA against r²SCAN+rVV10": {"on_each_member's_sign": {"agree": 4, "disagree": 0}, "on_each_pair's_order": {"agree": 5, "disagree": 0, "too_close_to_tell": 1}, "mean_difference": -0.438, "mean_absolute_difference_as_percent_of_the_mean_size": 17.5, "mean_absolute_difference_in_changes_between_members_as_percent_of_their_mean_size": 23.5}, "HSE06 against r²SCAN+rVV10": {"on_each_member's_sign": {"agree": 4, "disagree": 0}, "on_each_pair's_order": {"agree": 6, "disagree": 0}, "mean_difference": 1.1, "mean_absolute_difference_as_percent_of_the_mean_size": 44.0, "mean_absolute_difference_in_changes_between_members_as_percent_of_their_mean_size": 12.3}, "dielectric-dependent hybrid against r²SCAN+rVV10": {"on_each_member's_sign": {"agree": 4, "disagree": 0}, "on_each_pair's_order": {"agree": 6, "disagree": 0}, "mean_difference": 1.13, "mean_absolute_difference_as_percent_of_the_mean_size": 45.2, "mean_absolute_difference_in_changes_between_members_as_percent_of_their_mean_size": 74.1}}}]}